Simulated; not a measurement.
{"formula": "TiPtSi", "space_group": "P2_1/m", "property": "electric field gradients and quadrupole couplings", "method": {"name": "r²SCAN", "program": "dft", "known_error": "These runs use's own PAW data, which differ from the ground state's."}, "notes": ["The gradients are for atoms at rest. Vzz is the tensor's principal value of largest size. A coupling is the size of eQVzz/h, for the isotope's tabulated quadrupole moment Q (Stone, IAEA, INDC(NDS)-0833, 2021). A site's number counts its element's sites in the structure's order.", "Spin–orbit coupling is left out, which can move the gradients at and beside Pt. In our tests it moved some heavy elements' by next to nothing, and Bi's in Bi₂Se₃ by over half."], "caution": "Some of these results are doubtful; see the notes after them.", "values": {"sites": {"Ti1": {"Vzz_1e21_V_per_m2": -1.01, "asymmetry": 0.98, "isotope": "49Ti", "quadrupole_coupling_size_MHz": 6.02, "highest_NQR_line_MHz": 1.16}, "Ti2": {"Vzz_1e21_V_per_m2": -1.47, "asymmetry": 0.09, "isotope": "49Ti", "quadrupole_coupling_size_MHz": 8.79, "highest_NQR_line_MHz": 1.88}, "Ti3": {"Vzz_1e21_V_per_m2": -1.83, "asymmetry": 0.45, "isotope": "49Ti", "quadrupole_coupling_size_MHz": 10.9, "highest_NQR_line_MHz": 2.29}, "Pt1": {"Vzz_1e21_V_per_m2": 1.9, "asymmetry": 0.23, "Vzz_axis": "at 74° to its shortest bond (to Si)"}, "Pt2": {"Vzz_1e21_V_per_m2": -6.58, "asymmetry": 0.9, "Vzz_axis": "at 35° to its shortest bond (to Si)"}, "Pt3": {"Vzz_1e21_V_per_m2": 4.02, "asymmetry": 0.39, "Vzz_axis": "at 66° to its shortest bond (to Si)"}, "Si1": {"Vzz_1e21_V_per_m2": 1.35, "asymmetry": 0.56}, "Si2": {"Vzz_1e21_V_per_m2": 0.45, "asymmetry": 0.16}, "Si3": {"Vzz_1e21_V_per_m2": 1.41, "asymmetry": 0.34}}}, "structure": {"cell": {"a": 6.405, "b": 3.79, "c": 10.968, "beta": 90.36}, "sites": [["Ti", "2e", 0.0203, 0.25, 0.2106], ["Ti", "2e", 0.5304, 0.25, 0.1167], ["Ti", "2e", 0.6502, 0.25, 0.4214], ["Pt", "2e", 0.0156, 0.25, 0.5939], ["Pt", "2e", 0.1493, 0.25, 0.958], ["Pt", "2e", 0.6321, 0.25, 0.7078], ["Si", "2e", 0.2466, 0.25, 0.417], ["Si", "2e", 0.2705, 0.25, 0.7515], ["Si", "2e", 0.7557, 0.25, 0.915]], "relaxed_in": "r²SCAN", "starting_structure": "a calculated one from the Alexandria database"}, "ground_state": {"method": "r²SCAN", "program": "dft", "energy_above_hull_meV_per_atom": 16, "magnetic_order": "none"}, "notes_on_the_results": {"notes": ["By Löwdin's projections in the DFT code, Pt1's d orbitals hold 8.95 electrons, and dxy + dx²−y² − (dxz + dyz)/2 − dz² is +0.04, with z along the axis of Vzz; Pt2's d orbitals hold 8.94 electrons, and dxy + dx²−y² − (dxz + dyz)/2 − dz² is +0.07, with z along the axis of Vzz; Pt3's d orbitals hold 8.93 electrons, and dxy + dx²−y² − (dxz + dyz)/2 − dz² is +0.05, with z along the axis of Vzz. These counts move charge from anions to cations, so they compare only between sites with like neighbours, and to about 0.03 electron. A positive imbalance makes Vzz more positive, but uneven p orbitals, which aren't counted, often outweigh it.", "The gradient at Pt1, Pt2 and Pt3 is what is left of large parts that cancel.", "At Ti1, Ti2, Ti3, Si1, Si2 and Si3, a coarser mesh of k-points may change the gradient by up to a quarter, or by 0.04 × 10²¹ V/m² where it is small.", "We haven't compared a gradient at Pt1, Pt2 and Pt3 with measurement, so the known error doesn't cover it.", "Where the asymmetry is near 1, Vzz's sign and axis say little.", "The remaining notes are on the crystal's structure and ground state.", "The crystal lies 16 meV per atom above another structure of this formula, one from the Materials Project in space group Pnma."]}, "run_times": {"this_property": ["r²SCAN single point with electric field gradients (18 atoms, 672 k-points): 28 s on 16 vCPUs (Intel Xeon).", "r²SCAN single point with electric field gradients on a coarser k-mesh as a check (18 atoms, 336 k-points): 96 s on 4 vCPUs (Intel Xeon).", "r²SCAN single point (18 atoms, 336 k-points): 64 s on 16 vCPUs (Intel Xeon).", "Together these used 31 vCPU-minutes."]}}